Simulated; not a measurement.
{"material": "amorphous SiO₂/largely crystalline HfO₂ with an oxide layer of 75% Rb and 25% U", "family": "dipole layers between amorphous silica and largely crystalline hafnia", "design": {"dopant": "Rb", "codopant": "U", "share": 25}, "added_cations_1e14_per_cm2": {"Rb": 5.44, "U": 1.81}, "method": "Learned potentials made this structure. NEP89 quenched the two films, and PET-MAD relaxed them, and then, with every mass set to 25 u, melted the middle of the stack at 5000 K, held it at 3200 K for 4.5 ps, cooled it to 1400 K in 9 ps and then to 100 K, and relaxed it. r²SCAN at 500 eV (PAW, Γ point, dipole correction) then relaxed it for up to 12 steps, towards 0.12 eV/Å. Atoms tagged 0 stayed where the potentials put them, and those tagged 2 moved as one body. The undoped stacks' and crystalline oxides' values were calculated beforehand in the DFT code, with the same PAW files. A threshold shift is the vacuum step of a blank, which is the same stack with a layer of HfO₂, less this stack's.", "check_against_measurements": "This method missed its check: for six elements, differences between mean shifts were 0.32 V off, where 0.25 was allowed and predicting no change gives 0.44. That supports a large change's direction, and not its size. The other quantities are unchecked. No measured shift was compared for Rb. No measured shift was compared for U.", "limits": "There is no silicon channel, gate metal or fixed charge, and the layer was put at the interface by hand. The potentials have no explicit long-range electrostatics. PET-MAD's energies favour large dipoles more than r²SCAN's do, so it probably exaggerates differences between layers. The slab's free faces can set its gap. The melt's height is fixed by an assumed volume for each oxide, which the added thickness mostly repeats.", "note": "This is one small glass. Its step scatters from glass to glass by 0.6 to 1.2 V, depending on the layer, so only the mean of many is a prediction. A state's shares are as the DFT code divides it among the atoms, and another division would give other shares.", "zero_of_the_shifts": "The blank only adds HfO₂ to HfO₂, which should shift nothing, yet its vacuum step lies 0.26 ± 0.05 V from that of the stack with no layer, for an unknown cause. So the zero of these shifts is unsure by about that much, and those from the blank were mostly more negative than the measured ones.", "threshold_shift_of_all_cells_V": {"mean": -1.321, "standard_error": 0.109, "cells": 113, "mean_from_the_stack_with_no_layer": -1.048}, "r2SCAN": {"vacuum_step_hafnia_less_silica_eV": 0.501, "slab_gap_eV": 2.174, "highest_filled_state_shares": {"Si": 0.0, "O": 0.86, "Hf": 0.01, "U": 0.12, "Rb": 0.02}, "lowest_empty_state_shares": {"Si": 0.0, "O": 0.08, "Hf": 0.0, "U": 0.91, "Rb": 0.0}, "threshold_shift_V": -2.029, "largest_force_left_eV_per_angstrom": 0.296, "dopants": {"Rb": {"effective_coordination_number": 4.96, "oxygen_bond_angstrom": 2.912, "share_of_its_oxygens_on_Si": 0.38, "share_of_its_oxygens_on_Hf": 0.43}, "U": {"effective_coordination_number": 4.16, "oxygen_bond_angstrom": 1.983, "share_of_its_oxygens_on_Si": 0.0, "share_of_its_oxygens_on_Hf": 0.56}}, "Si_O_Si_bridges": 47, "oxygens_on_one_Si": 2, "O_O_bonds": 0}, "structure_from_the_learned_potentials": {"cell_angstrom": [10.5, 10.5, 30.0], "elements": "Si O O O O O O O O O Si O Si O O Si Si Si O O O O Si O O O O O Si O O Si O O O Si Si O O O O O O O O Si O Si O O Si Si Si O Si Si Si Si O O Si O O Si O O O Si O O Si O O O Hf Hf Hf O O Hf Hf O O O O Hf O O O Hf O O Hf O O O Hf O O Hf Hf Hf O Hf O O O O Hf O Hf O O O Hf Hf O O O O Hf O Hf O Hf O O O O Hf O O O O O O O Hf O O O O Hf Hf O O O O U O O Rb Rb O U Rb Rb O Rb O Rb", "tags": "10111111100010110000100100100100111111000100100010111111100011001100011121121111111122221112121212122121122122222111212221212212122211211121122211111111111111111", "positions_angstrom": [[6.731, 4.315, 11.797], [1.604, 3.578, 8.764], [8.986, 1.727, 9.635], [10.111, 3.743, 10.684], [7.687, 5.56, 12.122], [8.118, 9.848, 10.144], [7.708, 3.037, 11.569], [5.822, 4.656, 10.465], [5.539, 9.514, 10.737], [5.848, 6.997, 9.126], [1.526, 3.075, 7.231], [8.261, 9.441, 5.499], [9.13, 2.49, 11.029], [1.726, 1.472, 7.165], [9.776, 7.01, 12.121], [0.524, 7.934, 11.744], [8.939, 3.014, 6.146], [4.393, 4.19, 7.173], [9.164, 0.213, 7.622], [5.529, 4.785, 6.114], [3.935, 1.106, 10.524], [5.599, 0.946, 6.328], [9.341, 0.075, 6.005], [0.252, 9.392, 12.446], [7.541, 5.536, 7.684], [2.897, 3.779, 6.567], [2.588, 0.524, 15.733], [0.413, 10.182, 5.743], [8.28, 0.438, 8.943], [1.905, 7.295, 12.355], [4.138, 5.215, 8.405], [7.196, 8.347, 6.132], [1.582, 5.38, 10.686], [7.37, 8.119, 11.918], [0.802, 0.203, 10.206], [0.573, 0.362, 11.81], [1.498, 9.372, 9.569], [3.938, 2.444, 12.846], [1.435, 9.415, 7.983], [3.192, 10.084, 6.095], [8.231, 4.339, 5.442], [9.961, 1.51, 12.088], [5.116, 2.912, 7.868], [6.744, 0.899, 8.658], [8.4, 6.751, 9.865], [7.1, 5.345, 6.124], [7.702, 2.66, 7.169], [7.386, 6.855, 8.628], [2.987, 9.234, 10.188], [7.171, 6.848, 5.444], [1.16, 3.888, 10.269], [4.931, 5.794, 9.698], [3.055, 1.78, 11.694], [5.775, 4.175, 13.082], [4.326, 10.134, 9.92], [8.285, 6.886, 11.477], [7.043, 9.671, 11.44], [1.708, 10.411, 6.727], [7.702, 8.119, 7.661], [9.097, 1.572, 5.354], [4.223, 3.934, 13.535], [3.226, 5.047, 12.82], [4.488, 10.1, 8.324], [6.295, 1.896, 7.466], [0.665, 8.113, 10.146], [2.044, 0.717, 12.446], [5.653, 8.899, 6.149], [4.717, 10.113, 6.715], [10.487, 3.394, 6.656], [2.043, 2.893, 11.161], [2.682, 6.018, 11.669], [3.933, 6.49, 10.766], [4.668, 5.95, 24.646], [1.122, 5.985, 20.957], [5.133, 9.45, 19.144], [6.107, 9.454, 23.119], [5.092, 2.488, 19.407], [6.373, 2.458, 20.982], [1.222, 7.678, 18.961], [10.369, 9.424, 19.275], [2.53, 7.675, 20.5], [6.386, 4.245, 19.03], [8.899, 2.453, 20.635], [6.376, 7.68, 19.012], [2.226, 5.952, 24.595], [0.856, 2.453, 23.114], [9.918, 9.452, 24.646], [4.992, 0.703, 22.828], [3.66, 5.929, 20.856], [5.105, 5.951, 19.45], [9.212, 0.63, 18.939], [10.241, 7.703, 22.831], [7.785, 0.677, 20.477], [4.993, 7.702, 22.832], [10.255, 2.612, 17.114], [10.242, 4.203, 22.83], [10.401, 2.391, 19.144], [2.226, 2.453, 24.587], [6.404, 0.728, 18.969], [8.772, 4.201, 24.223], [6.109, 2.452, 23.124], [7.771, 4.182, 20.517], [9.918, 5.952, 24.646], [7.774, 7.736, 20.49], [2.424, 8.17, 15.732], [4.992, 4.201, 22.832], [2.268, 0.7, 22.632], [9.393, 4.492, 14.852], [0.857, 5.953, 23.12], [2.226, 9.456, 24.592], [3.52, 4.2, 24.22], [7.477, 2.455, 24.602], [7.52, 4.198, 22.639], [1.146, 2.419, 20.921], [2.479, 4.203, 20.515], [10.356, 6.005, 19.24], [7.52, 0.708, 22.639], [3.681, 2.493, 20.84], [7.519, 7.702, 22.638], [4.667, 9.452, 24.643], [3.52, 0.701, 24.218], [7.502, 2.928, 16.461], [6.106, 5.951, 23.122], [3.656, 9.446, 20.566], [3.521, 7.701, 24.221], [7.477, 9.456, 24.592], [6.374, 9.462, 20.935], [2.27, 4.204, 22.633], [3.904, 0.872, 18.922], [8.771, 7.702, 24.222], [9.92, 2.451, 24.643], [10.241, 0.702, 22.828], [8.898, 9.452, 20.773], [9.059, 4.182, 18.858], [4.667, 2.45, 24.646], [3.921, 4.222, 18.956], [1.108, 4.24, 19.049], [2.548, 0.734, 20.507], [7.477, 5.953, 24.594], [1.135, 9.438, 20.946], [6.376, 5.958, 21.014], [2.269, 7.702, 22.637], [0.857, 9.452, 23.118], [8.772, 0.702, 24.222], [1.266, 0.665, 18.953], [4.508, 9.524, 17.16], [10.138, 5.732, 17.138], [8.881, 5.929, 20.676], [2.422, 9.62, 17.02], [3.937, 3.86, 15.063], [7.012, 0.129, 12.664], [1.199, 2.642, 14.663], [5.321, 1.439, 15.301], [0.368, 9.487, 17.134], [8.881, 4.206, 16.658], [4.016, 9.001, 13.453], [8.505, 0.342, 16.357], [9.182, 7.747, 18.947], [10.259, 7.491, 15.063], [3.878, 7.53, 18.898], [2.633, 5.518, 16.737]]}, "structure_after_r2SCAN": {"cell_angstrom": [10.5, 10.5, 30.0], "elements": "Si O O O O O O O O O Si O Si O O Si Si Si O O O O Si O O O O O Si O O Si O O O Si Si O O O O O O O O Si O Si O O Si Si Si O Si Si Si Si O O Si O O Si O O O Si O O Si O O O Hf Hf Hf O O Hf Hf O O O O Hf O O O Hf O O Hf O O O Hf O O Hf Hf Hf O Hf O O O O Hf O Hf O O O Hf Hf O O O O Hf O Hf O Hf O O O O Hf O O O O O O O Hf O O O O Hf Hf O O O O U O O Rb Rb O U Rb Rb O Rb O Rb", "tags": "10111111100010110000100100100100111111000100100010111111100011001100011121121111111122221112121212122121122122222111212221212212122211211121122211111111111111111", "positions_angstrom": [[6.801, 4.28, 11.7], [1.604, 3.578, 8.764], [9.012, 1.703, 9.632], [10.22, 3.648, 10.748], [7.704, 5.543, 12.096], [8.16, 9.781, 10.067], [7.801, 3.01, 11.576], [5.953, 4.601, 10.332], [5.615, 9.372, 10.676], [5.848, 6.997, 9.126], [1.526, 3.075, 7.231], [8.261, 9.441, 5.499], [9.207, 2.416, 11.046], [1.726, 1.472, 7.165], [9.866, 6.886, 12.088], [0.614, 7.834, 11.774], [8.939, 3.014, 6.146], [4.393, 4.19, 7.173], [9.164, 0.213, 7.622], [5.529, 4.785, 6.114], [4.006, 0.95, 10.606], [5.599, 0.946, 6.328], [9.341, 0.075, 6.005], [0.31, 9.288, 12.46], [7.541, 5.536, 7.684], [2.897, 3.779, 6.567], [4.242, -0.162, 16.025], [0.413, 10.182, 5.743], [8.28, 0.438, 8.943], [1.996, 7.208, 12.413], [4.138, 5.215, 8.405], [7.196, 8.347, 6.132], [1.698, 5.282, 10.764], [7.494, 8.11, 11.923], [0.878, 0.116, 10.241], [0.618, 0.265, 11.843], [1.545, 9.287, 9.57], [4.001, 2.337, 12.883], [1.435, 9.415, 7.983], [3.192, 10.084, 6.095], [8.231, 4.339, 5.442], [9.959, 1.373, 12.078], [5.116, 2.912, 7.868], [6.744, 0.899, 8.658], [8.42, 6.737, 9.848], [7.1, 5.345, 6.124], [7.702, 2.66, 7.169], [7.386, 6.855, 8.628], [3.046, 9.093, 10.137], [7.171, 6.848, 5.444], [1.257, 3.809, 10.307], [4.977, 5.753, 9.69], [3.114, 1.663, 11.744], [5.812, 4.099, 12.94], [4.371, 10.015, 9.929], [8.368, 6.85, 11.468], [7.107, 9.614, 11.355], [1.708, 10.411, 6.727], [7.702, 8.119, 7.661], [9.097, 1.572, 5.354], [4.329, 3.809, 13.56], [3.275, 4.948, 12.965], [4.488, 10.1, 8.324], [6.295, 1.896, 7.466], [0.742, 8.017, 10.167], [2.057, 0.665, 12.506], [5.653, 8.899, 6.149], [4.717, 10.113, 6.715], [10.487, 3.394, 6.656], [2.196, 2.785, 11.087], [2.78, 5.907, 11.775], [4.051, 6.346, 10.878], [6.184, 5.514, 25.178], [2.634, 5.55, 21.472], [6.627, 9.002, 19.741], [7.622, 9.017, 23.651], [6.588, 2.033, 19.936], [7.882, 2.025, 21.498], [2.729, 7.253, 19.48], [11.891, 8.998, 19.795], [4.024, 7.234, 21.039], [7.896, 3.808, 19.536], [10.406, 2.012, 21.174], [7.883, 7.23, 19.554], [3.742, 5.516, 25.127], [2.372, 2.016, 23.646], [11.434, 9.016, 25.178], [6.508, 0.267, 23.36], [5.17, 5.486, 21.384], [6.605, 5.511, 19.992], [10.696, 0.18, 19.459], [11.757, 7.266, 23.363], [9.3, 0.238, 21.022], [6.509, 7.265, 23.365], [11.615, 2.21, 17.664], [11.758, 3.767, 23.362], [11.882, 1.958, 19.691], [3.742, 2.016, 25.119], [7.91, 0.281, 19.51], [10.288, 3.764, 24.755], [7.625, 2.016, 23.656], [9.262, 3.754, 21.053], [11.434, 5.515, 25.178], [9.295, 7.298, 21.023], [4.01, 7.6, 16.232], [6.508, 3.765, 23.364], [3.784, 0.264, 23.164], [10.804, 4.063, 15.421], [2.373, 5.517, 23.652], [3.742, 9.02, 25.125], [5.036, 3.763, 24.752], [8.993, 2.018, 25.134], [9.036, 3.761, 23.171], [2.651, 1.991, 21.453], [3.981, 3.759, 21.046], [11.85, 5.572, 19.77], [9.036, 0.271, 23.171], [5.185, 2.046, 21.361], [9.035, 7.266, 23.17], [6.183, 9.015, 25.175], [5.036, 0.264, 24.75], [8.911, 2.56, 16.825], [7.622, 5.514, 23.654], [5.154, 9.009, 21.141], [5.037, 7.264, 24.753], [8.993, 9.019, 25.125], [7.889, 9.023, 21.46], [3.786, 3.767, 23.166], [5.401, 0.393, 19.461], [10.287, 7.265, 24.754], [11.436, 2.014, 25.175], [11.757, 0.265, 23.36], [10.425, 9.017, 21.298], [10.559, 3.77, 19.422], [6.183, 2.013, 25.178], [5.421, 3.775, 19.479], [2.608, 3.79, 19.579], [4.031, 0.297, 21.038], [8.993, 5.517, 25.127], [2.638, 9.007, 21.46], [7.888, 5.508, 21.536], [3.785, 7.265, 23.169], [2.373, 9.016, 23.65], [10.288, 0.265, 24.754], [2.736, 0.254, 19.491], [6.052, 9.018, 17.698], [11.617, 5.297, 17.68], [10.392, 5.508, 21.216], [4.037, 9.084, 17.499], [4.335, 3.655, 15.106], [7.081, 0.146, 12.514], [2.359, 1.663, 15.332], [6.596, 1.696, 14.829], [2.027, 9.061, 17.566], [10.288, 3.804, 17.226], [5.03, 8.624, 13.818], [9.536, -0.102, 17.11], [10.686, 7.328, 19.463], [11.948, 6.836, 15.506], [5.384, 7.121, 19.456], [4.016, 4.984, 17.331]]}, "run_times": ["melt and quench of 2 cells with the learned potential PET-MAD, 64 runs (161 atoms): 2,244 to 7,553 s each on 4 vCPUs (AMD EPYC, Intel Xeon).", "r²SCAN relaxation, 122 runs (161 atoms): 326 to 2,683 s each on 16 vCPUs (AMD EPYC, Intel Xeon).", "HSE06 single point, 2 runs (161 atoms): 611 to 837 s each on 16 vCPUs (AMD EPYC)."]}